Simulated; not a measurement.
{"formula": "Hf2BTe", "space_group": "R-3m", "property": "Bader charges", "method": {"name": "r²SCAN, with Bader's analysis of the density", "program": "our DFT code", "known_error": "In our tests on over 100 crystals, our DFT code's and VASP's mean charges of an element differed by 0.01 e in the median, and by about 0.3 e at most, in perchlorates, where our DFT code's match a calculation with all the electrons."}, "notes": ["A Bader charge is not an oxidation state: in a salt it's usually smaller, and in an alloy it also counts how the atoms share the space.", "Our own script averages the atoms' charges, and gives any maximum of the density on a bond between two like atoms of a non-metal or metalloid to those atoms.", "Electrons between the atoms, as in an electride, count as an atom's unless the density has a maximum there.", "The values leave out spin–orbit coupling."], "values": {"mean_charges_e": {"Hf": 1.68, "B": -2.22, "Te": -1.14}, "mean_basin_volumes_Å3": {"Hf": 14.1, "B": 17.7, "Te": 29.8}}, "structure": {"cell": {"a": 3.626, "c": 19.934}, "sites": [["Hf", "6c", 0, 0, 0.2732], ["B", "3a", 0, 0, 0], ["Te", "3b", 0, 0, 0.5]], "relaxed_in": "r²SCAN", "starting_structure": "a calculated one from the Alexandria database"}, "ground_state": {"method": "r²SCAN", "program": "our DFT code", "energy_above_hull_meV_per_atom": 66, "magnetic_order": "none"}, "notes_on_the_results": {"notes": ["The remaining notes are on the crystal's structure and ground state.", "The crystal lies 66 meV per atom above another structure of this formula, one from our own calculations in space group P6_3/mmc."]}, "run_times": {"this_property": ["Our DFT code, r²SCAN single point with Bader charges (4 atoms, 2,916 k-points): 19 s on 4 vCPUs (AMD EPYC)."]}}